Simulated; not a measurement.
{"formula": "La3Zn4In4", "space_group": "Immm", "property": "electric field gradients and quadrupole couplings", "method": {"name": "r²SCAN", "program": "dft", "known_error": "In our tests on 74 crystals, none a known magnet or with a U, 83 quadrupole couplings lay typically 10% from the measured ones, but small ones can be far off, and in four salts with nearly degenerate d orbitals Fe's Mössbauer splittings were mostly 1.6 to 3 times too large."}, "notes": ["The gradients are for atoms at rest. Vzz is the tensor's principal value of largest size. A coupling is the size of eQVzz/h, for the isotope's tabulated quadrupole moment Q (Stone, IAEA, INDC(NDS)-0833, 2021). A site's number counts its element's sites in the structure's order.", "Spin–orbit coupling is left out, which can move the gradients at and beside In. In our tests it moved some heavy elements' by next to nothing, and Bi's in Bi₂Se₃ by over half.", "The gradients are those of the magnetic state, whose order, uneven filling of the orbitals or slight distortion can give a site a gradient or an asymmetry that the structure's symmetry forbids. Where it makes a site's atoms differ, the largest is given. An NQR line leaves out the hyperfine field of that order, which would split it."], "caution": "Some of these results are doubtful; see the notes after them.", "structure": {"cell": {"a": 4.651, "b": 7.45, "c": 15.437}, "sites": [["La", "2a", 0, 0, 0], ["La", "4j", 0.5, 0, 0.3727], ["Zn", "4h", 0, 0.1694, 0.5], ["Zn", "4i", 0, 0, 0.2192], ["In", "8l", 0, 0.307, 0.3389]], "relaxed_in": "r²SCAN", "starting_structure": "a calculated one from the Alexandria database"}, "values": {"sites": {"La1": {"Vzz_1e21_V_per_m2": -6.36, "asymmetry": 0.32, "isotope": "139La", "quadrupole_coupling_size_MHz": 31.7, "highest_NQR_line_MHz": 6.72}, "La2": {"Vzz_1e21_V_per_m2": 5.33, "asymmetry": 0.86, "isotope": "139La", "quadrupole_coupling_size_MHz": 26.6, "highest_NQR_line_MHz": 5.24}, "Zn1": {"Vzz_1e21_V_per_m2": 2.12, "asymmetry": 0.45, "isotope": "67Zn", "quadrupole_coupling_size_MHz": 6.26, "highest_NQR_line_MHz": 1.81}, "Zn2": {"Vzz_1e21_V_per_m2": 2.02, "asymmetry": 0.7, "isotope": "67Zn", "quadrupole_coupling_size_MHz": 5.96, "highest_NQR_line_MHz": 1.66}, "In": {"Vzz_1e21_V_per_m2": -3.42, "asymmetry": 0.37, "Vzz_axis": "at 24° to its shortest bond (to Zn)", "isotope": "115In", "quadrupole_coupling_size_MHz": 63.8, "highest_NQR_line_MHz": 10.5}}}, "ground_state": {"method": "r²SCAN", "program": "dft", "energy_above_hull_meV_per_atom": 100, "magnetic_order": "ferromagnetic", "kind_of_order_is_decided_in_this_method": false}, "notes_on_the_results": {"notes": ["By Löwdin's projections, In's p orbital along the axis of Vzz holds 0.88 electrons, and the two across it 0.88 each on average. These counts move charge from anions to cations, so they compare only between sites with like neighbours, and to about 0.03 electron. In our tests an imbalance of under 0.2 electron followed the gradient poorly.", "At La1, La2, Zn1 and Zn2, a coarser mesh of k-points may change the gradient by up to a quarter, or by 0.04 × 10²¹ V/m² where it is small.", "Where the asymmetry is near 1, Vzz's sign and axis say little.", "The remaining notes are on the crystal's structure and ground state.", "The magnetic order is undecided, since the lowest states are too close to rank with confidence. DFT often gives a metal weak moments that the real one lacks, so this one's may not be real."]}, "run_times": {"this_property": ["r²SCAN single point with electric field gradients, 2 runs (11 atoms, spin-polarised): 47 s (432 k-points) and 2.9 min (960 k-points) on 16 vCPUs.", "r²SCAN single point (11 atoms, 432 k-points, spin-polarised): 34 s on 16 vCPUs (AMD EPYC).", "Together these used 67 vCPU-minutes."]}}